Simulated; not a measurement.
{"formula": "RhIrAl2", "space_group": "Fm-3m", "property": "Bader charges", "method": {"name": "r²SCAN, with Bader's analysis of the density", "program": "our DFT code", "known_error": "In our tests on over 100 crystals, our DFT code's and VASP's mean charges of an element differed by 0.01 e in the median, and by about 0.3 e at most, in perchlorates, where our DFT code's match a calculation with all the electrons."}, "notes": ["A Bader charge is not an oxidation state: in a salt it's usually smaller, and in an alloy it also counts how the atoms share the space.", "Our own script averages the atoms' charges, and gives any maximum of the density on a bond between two like atoms of a non-metal or metalloid to those atoms.", "Electrons between the atoms, as in an electride, count as an atom's unless the density has a maximum there.", "The values leave out spin–orbit coupling."], "values": {"mean_charges_e": {"Rh": -1.65, "Ir": -2.77, "Al": 2.21}, "mean_basin_volumes_Å3": {"Rh": 19.6, "Ir": 24.7, "Al": 4.5}}, "structure": {"cell": {"a": 5.973}, "sites": [["Rh", "4a", 0, 0, 0], ["Ir", "4b", 0.5, 0.5, 0.5], ["Al", "8c", 0.25, 0.25, 0.25]], "relaxed_in": "r²SCAN", "starting_structure": "a calculated one from the Materials Project"}, "ground_state": {"method": "r²SCAN", "program": "our DFT code", "energy_above_hull_meV_per_atom": 0, "magnetic_order": "none"}, "run_times": {"this_property": ["Our DFT code, r²SCAN single point with Bader charges (4 atoms, 16×16×16 k-mesh): 8 s on 4 vCPUs (AMD EPYC)."]}}